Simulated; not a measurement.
{"series": "CH3C(O)CHCCH*, on the clean faces of conductors", "what_changes": "the face", "about": "These values are gathered from the members' own records, and the series may have further members that aren't given here. A pair of members is compared in the methods that have both. The methods disagree on it if two put it in opposite orders, each by more than any stated margin, and it's otherwise too close to tell if one is within that margin. Signs are counted likewise. A percentage is null where the mean size is within the margin. Agreement between methods doesn't show that they're right.", "quantities": [{"quantity": "the energy of 5 CH4(g) + H2O(g) → CH3C(O)CHCCH* + 8.5 H2(g), in eV", "methods_and_checks": ["Plane-wave PAW DFT. rev-vdW-DF2 made the structures and vibrations, from starts that learned potentials proposed, and r²SCAN+rVV10, optB88-vdW and RPBE are single points on those structures. optB88-vdW is close kin to rev-vdW-DF2, so their agreement shows little, and RPBE has no dispersion, so it binds large fragments too weakly. A star marks what is adsorbed. Each fragment is alone in its cell on a clean face, where a film that grows is crowded and rough. Energies are electronic, with no zero-point energy unless they say so. Against 9 binding energies of H, O and small molecules on Ru, Rh and Ir, derived from measurements, the mean absolute error was 0.33 eV (29% of the mean size) in rev-vdW-DF2, 0.49 (43%) in r²SCAN+rVV10, 0.33 (29%) in optB88-vdW and 0.29 (25%) in RPBE. In rev-vdW-DF2, all of them were too strong. RPBE's error is mostly that of NH₃ and two alkanes, which it binds too weakly or not at all. In rev-vdW-DF2, 7 differences between them of over 0.2 eV (0.61 on average) were 25% off, and 100% had the right sign. So rev-vdW-DF2 missed our pass mark (0.2 eV and 25%, with differences under 50% off and 85% right in sign). Trends between faces are barely tested. No measured case had a halogen, a precursor or a large ligand, or was on Mo or a compound."], "members": [{"member": "IrAl(110)", "rev-vdW-DF2": 4.54, "r²SCAN+rVV10": 5.0, "optB88-vdW": 4.52, "RPBE": 6.45}, {"member": "Mo(321)", "rev-vdW-DF2": 2.52, "r²SCAN+rVV10": 2.91, "optB88-vdW": 2.49, "RPBE": 4.29}, {"member": "ScSi(010)", "rev-vdW-DF2": 3.93, "r²SCAN+rVV10": 4.57, "optB88-vdW": 3.7, "RPBE": 5.69}], "agreement": {"margin": 0.05, "all methods but RPBE": {"on_each_member's_sign": {"agree": 3, "disagree": 0}, "on_each_pair's_order": {"agree": 3, "disagree": 0}}, "all methods": {"on_each_member's_sign": {"agree": 3, "disagree": 0}, "on_each_pair's_order": {"agree": 3, "disagree": 0}}, "r²SCAN+rVV10 against rev-vdW-DF2": {"on_each_member's_sign": {"agree": 3, "disagree": 0}, "on_each_pair's_order": {"agree": 3, "disagree": 0}, "mean_difference": 0.497, "mean_absolute_difference_as_percent_of_the_mean_size": 13.6, "mean_absolute_difference_in_changes_between_members_as_percent_of_their_mean_size": 12.4}, "optB88-vdW against rev-vdW-DF2": {"on_each_member's_sign": {"agree": 3, "disagree": 0}, "on_each_pair's_order": {"agree": 3, "disagree": 0}, "mean_difference": -0.0933, "mean_absolute_difference_as_percent_of_the_mean_size": 2.5, "mean_absolute_difference_in_changes_between_members_as_percent_of_their_mean_size": 10.4}, "RPBE against rev-vdW-DF2": {"on_each_member's_sign": {"agree": 3, "disagree": 0}, "on_each_pair's_order": {"agree": 3, "disagree": 0}, "mean_difference": 1.81, "mean_absolute_difference_as_percent_of_the_mean_size": 49.5, "mean_absolute_difference_in_changes_between_members_as_percent_of_their_mean_size": 7.4}}}]}